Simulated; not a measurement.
{"formula": "Cs2AgNpI6", "space_group": "P-3m1", "property": "magnetic ground state among collinear orders", "method": {"name": "r²SCAN+U (U = 1 eV on Np)", "program": "dft", "known_error": "Our tests don't give its error for the magnetic order of a compound of Np or Pu, and it can choose the wrong order, or give one to a crystal that really has none."}, "notes": ["The moments are spins alone, and a site's is that within a sphere whose radius is about 0.4 of its atom's shortest bond.", "The values with spin–orbit coupling rest on a further run, with no atom moved and the spins started along c. All the others leave it out. A small change in an actinide's spin doesn't show that the coupling matters little.", "The moments on neptunium are the spins alone, without the orbital moment, which opposes the spin and is usually as large or larger. The real moments on neptunium, and their order, may be quite different, or they may vanish.", "With spin–orbit coupling a gap in r²SCAN+U is usually too narrow, so it needn't be nearer the real one than the gap without."], "caution": "Some of these results are doubtful; see the notes after them.", "structure": {"cell": {"a": 8.531, "c": 7.2}, "sites": [["Cs", "2d", "1/3", "2/3", 0.2508], ["Ag", "1a", 0, 0, 0], ["Np", "1b", 0, 0, 0.5], ["I", "6i", 0.1705, 0.8295, 0.7549]], "relaxed_in": "r²SCAN+U (U = 1 eV on Np)", "starting_structure": "a calculated one from the Alexandria database"}, "values": {"magnetic_order": "ferromagnetic", "kind_of_order_is_decided_in_this_method": false, "net_moment_μB_per_formula_unit": 4.0, "magnetisation_T": 0.1, "site_moments_μB": {"Np": 3.85}, "with_spin_orbit": {"sizes_of_spin_moments_μB": {"Np": 3.72}, "net_spin_moment_μB_per_formula_unit": 3.88}, "without_it_on_the_same_k_points": {"sizes_of_spin_moments_μB": {"Np": 3.85}, "net_spin_moment_μB_per_formula_unit": 4.0}, "list_of_orders": [{"order": "spins opposed in none of the Np–Np pairs at 7.20 Å and 2/3 at 8.53 Å", "energy_meV_per_magnetic_atom": -0.2}, {"order": "spins opposed in all of the Np–Np pairs at 7.20 Å and 2/3 at 8.53 Å", "energy_meV_per_magnetic_atom": -0.1}, {"order": "parallel spins", "energy_meV_per_magnetic_atom": 0}, {"order": "spins opposed in all of the Np–Np pairs at 7.20 Å and none at 8.53 Å", "energy_meV_per_magnetic_atom": 0.1}]}, "ground_state": {"method": "r²SCAN+U", "program": "dft", "energy_above_hull_meV_per_atom": 0}, "notes_on_the_results": {"notes": ["By their coarse meshes of k-points, the list's energies can be several meV off.", "The magnetic order is undecided, since the lowest states are too close to rank with confidence. One of them has opposed spins and no net moment, and the values are for another. The spins lie 7.2 Å or more apart and hardly couple, so they would be paramagnetic at all but the lowest temperatures.", "No state is clearly lower than this one, of those found from four collinear starts. The list's distances and energies, per Np, are from rougher runs with fewer k-points, on the structure relaxed from parallel spins. With the full k-points, and relaxed only where that promised a gain, the best other state lies 0.2 meV per Np lower. That is so slight that parallel spins are shown by convention. In the rougher runs, an opposed order at −0.1 meV per Np has a gap in r²SCAN+U that is 0.06 eV wider than parallel spins'.", "The electrons with a U may settle in several states, and this is the lowest that a search found in this cell."]}}